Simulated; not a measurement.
{"property": "core-level binding energies and their shifts (XPS)", "surface": "bare GaAs(110)", "species": "Si2Cl6 (hexachlorodisilane), after a reaction on the surface. It is split into Cl5Si2 (bonded to the surface's As) and Cl (bonded to the surface's Ga). Within the adsorbate 1 Si–Cl bond opened.", "structure_from": "r²SCAN+rVV10 in our DFT code relaxed it, after a search with a learned potential. That search was for the whole adsorbate and met this product on the way, so other products may lie lower, and the barrier to it wasn't calculated. In that functional it lies at -1.43 eV from the clean slab and the free adsorbate.", "series": ["Core levels of the products of the adsorption of Si2Cl6 on the bare (110) faces of zinc-blende semiconductors, changing the compound"], "slab": "The slab was cut from the bulk crystal, with 5 atomic layers and a bare, relaxed back. The lowest 2 are held. Here its cell has 30 Ga, 30 As, 2 Si and 6 Cl in all, on 1.35 nm², which makes 0.74 of the added species per nm².", "definition": "A binding energy is the energy that takes one electron out of that atom's core shell, with the other electrons relaxed and the nuclei held, as in the main line of an X-ray photoelectron spectrum (XPS). It counts from the clean face's vacuum level, with the substrate's own lines held where they are on the clean face, as spectra are aligned in practice. A measured spectrum counts from the sample's Fermi level, and so lies several eV lower, so it's the distances between the lines here, the substrate's included, that compare with one. A shift is this line less the other, so that a positive one is a higher binding energy. Its initial-state part is the change in the depth of the shell's Kohn–Sham level without a hole, and its final-state part is the rest, which is negative where the hole is better screened. Satellites, multiplets and vibrations are left out.", "method": "Plane-wave PAW DFT in VASP 6.6.1, in r²SCAN, HSE06 and PBEsol, all on that one structure, with a cutoff of 450 eV, real-space projectors, Gaussian smearing of 0.05 eV, a shifted 2×2 mesh, and the Coulomb kernel cut off across the vacuum. The PAW files are Ga_d, As_GW, Si_GW and Cl_GW. Each energy is the difference of two self-consistent total energies, with and without the hole (ΔSCF). The hole is spherical and has no spin, and the rest of the core is frozen. The runs have no spin. The electron leaves the slab. Our own classical correction turns the thin slab, with a hole in every cell, into a thick solid with one hole. It treats the hole as a charge in a layered dielectric (after Komsa and Pasquarello, Phys. Rev. Lett. 110, 095505, 2013), whose permittivity is the slab's own answer to a field in r²SCAN. With a hole the bands' fillings are held, with few or no empty bands, so VASP's warnings of too few bands and of their order are expected. The energy is minimised until a step gains under 3 meV, or for at most 16 steps (twice, if those still gain over 30), in PBEsol from the ground state's orbitals, and then in each other functional from the last one's. That aims at the state which grows out of the ground state, though where the hole pulls an empty level down, electrons can drift into it. HSE06 took one point of that mesh, plus r²SCAN's change from there to the whole mesh. Charges are Bader's, from critic2, and count the hole's own. They're only a rough guide to a shift, since a hole makes its atom's basin swell, and the border between two atoms of one element moves easily. So a species' gain of Bader electrons overstates what the hole draws from the slab, most of all where its atom is bonded to the surface. A bond here is a distance within about 0.4 Å of the sum of two covalent radii.", "scale": "The calculation gives only differences, so each functional is made to match one measured line of each element, which no shift depends on: Si 2p3/2 at 107.1 eV in SiH4 gas (our estimate from the 107.3 eV that Ozaki et al., 2016 give for Si 2p, which we take for the doublet's centre); Cl 2p3/2 at 207.39 eV in HCl gas (as given by Beach, 1985); Ga 2p3/2 at 1116.4 eV from the Fermi level in gallium (as given by the X-Ray Data Booklet), with HSE06 made to match r²SCAN on GaMe3 gas instead; As 3d5/2 at 41.7 eV from the Fermi level in arsenic (as given by the X-Ray Data Booklet), with HSE06 made to match r²SCAN on AsH3 gas instead. ", "known_errors": "Our lab check was on bare and ended faces of Si, Ge, diamond and SiC, small organic molecules on Si and Ge, and bare III–V faces. r²SCAN missed 31 measured shifts between two lines of one element in one sample by 0.12 eV on average, or 25% of their mean size (HSE06 by 0.12 eV and PBEsol by 0.14 eV), and by 0.6 at most, and had the right sign in 24 of the 25 of 0.2 eV or more. It missed 6 distances between lines of unlike elements by 0.17 eV on average, or 0.06% (HSE06 by 0.16 eV and PBEsol by 0.24 eV), and by 0.3 at most. In a change of those from one species or surface to another it missed by 0.23 eV, or 25% of the changes' mean size. That met our own marks. It had no case like this one, with such a species on this sort of substrate, so these values' errors may be larger. The scale of Ga and As is set in a metallic crystal, and carries over to other materials less well. On such scales r²SCAN's binding energies of gases were off from measurements by -0.1 to +0.1 eV for Sn, -1.2 to -0.3 eV for Ti, -1.1 to -0.3 eV for Cr, +0.3 to +0.4 eV for Fe and +0.2 to +0.9 eV for Co (at most 0.3%), and no other element was tested. A distance between such a line and another element's has that error too, and shifts between like compounds should be surer. On the molecules by which we chose the PAW files, r²SCAN's shifts differed on average from those of all-electron PySCF, whose whole core relaxes, by 0.18 eV for Si (7%; 6 molecules; 0.11 eV in the final-state part alone), 0.09 eV for Cl (3%; 7 molecules; 0.03 eV in the final-state part alone), 0.04 eV for Ga (2%; 4 molecules; 0.29 eV in the final-state part alone) and 0.07 eV for As (3%; 3 molecules; 0.03 eV in the final-state part alone). In tests on a few insulators and semiconductors, a line moved by 0.03 eV on average and 0.16 at most with the holes twice as far apart, at the same coverage (21 holes, in PBEsol); by 0.03 eV on average and 0.10 at most with a thicker slab (9 holes, in PBEsol); by 0.01 eV on average and 0.08 at most with a finer k-mesh (15 holes, in PBEsol); by 0.03 eV on average and 0.13 at most with a cutoff of 600 eV and exact projectors (9 holes, in r²SCAN). Between our thin slabs of one compound, the distance of the substrate's own lines from each other varies by up to about 0.4 eV (0.7 in SrTiO₃). No shift of a surface species from a free molecule was checked against measurements, and such a one also has the error of the face's vacuum level. The lines are for this coverage, and include the field of the species in the other cells. In three PBEsol tests outside metals, a quarter of the coverage moved a line by 0.14 to 0.37 eV, or 14 to 27% of the species' change to the vacuum level. A line also depends on its structure: bonds 0.02 Å shorter moved one molecule's Hf 4f by 0.22 eV.", "substrate": {"about": "Its own lines are of a hole on one atom near the clean slab's middle, which is only 4 Å under its outermost atoms, moved by their initial-state shifts to the mean of that element's atoms there.", "binding_energy_eV": {"Ga 2p3/2": {"r²SCAN": 1121.82, "HSE06": 1121.84, "PBEsol": 1121.66}, "As 3d5/2": {"r²SCAN": 45.7, "HSE06": 45.74, "PBEsol": 45.76}}, "electronic_permittivity_in_the_slab's_middle_in_r²SCAN": 11.8, "change_of_the_vacuum_level_from_the_clean_face's_in_r²SCAN_eV": 0.06}, "lines": [{"line": "Si 2p3/2", "atom": "Si1", "which_is": "Si in Cl5Si2, bonded to 2 Cl and Si, and to As of the surface", "atoms_like_it_with_itself": 1, "bond_lengths_ang": {"Cl": [2.04, 2.07], "Si": [2.37], "surface As": [2.32]}, "height_over_the_clean_face's_outermost_heavy_atom_ang": 1.7, "binding_energy_eV": {"r²SCAN": 107.01, "HSE06": 107.11, "PBEsol": 106.85}, "shifts": [{"from": "free Si2Cl6's Si bonded to 3 Cl and Si", "eV": {"r²SCAN": -2.17, "HSE06": -2.19, "PBEsol": -2.2}, "initial-state_part_in_r²SCAN_eV": -0.21, "final-state_part_in_r²SCAN_eV": -1.96}], "in_r²SCAN": {"bader_charge_without_and_with_the_hole_e": [1.85, 0.72], "species'_gain_of_bader_electrons_with_the_hole": 0.82, "correction_for_the_hole's_images_already_included_eV": 2.48}}, {"line": "Cl 2p3/2", "atom": "Cl2", "which_is": "Cl, bonded to Ga of the surface", "atoms_like_it_with_itself": 1, "bond_lengths_ang": {"surface Ga": [2.2]}, "height_over_the_clean_face's_outermost_heavy_atom_ang": 1.6, "binding_energy_eV": {"r²SCAN": 202.92, "HSE06": 202.86, "PBEsol": 202.93}, "shifts": [{"from": "free Si2Cl6's Cl bonded to Si", "eV": {"r²SCAN": -3.53, "HSE06": -3.6, "PBEsol": -3.49}, "initial-state_part_in_r²SCAN_eV": -1.57, "final-state_part_in_r²SCAN_eV": -1.96}], "in_r²SCAN": {"bader_charge_without_and_with_the_hole_e": [-0.62, 0.05], "species'_gain_of_bader_electrons_with_the_hole": 0.24, "correction_for_the_hole's_images_already_included_eV": 2.4}}, {"line": "Si 2p3/2", "atom": "Si3", "which_is": "Si in Cl5Si2, bonded to 3 Cl and Si", "atoms_like_it_with_itself": 1, "bond_lengths_ang": {"Cl": [2.02, 2.03, 2.09], "Si": [2.37]}, "height_over_the_clean_face's_outermost_heavy_atom_ang": 3.0, "binding_energy_eV": {"r²SCAN": 107.88, "HSE06": 107.97, "PBEsol": 107.67}, "shifts": [{"from": "free Si2Cl6's Si bonded to 3 Cl and Si", "eV": {"r²SCAN": -1.3, "HSE06": -1.32, "PBEsol": -1.38}, "initial-state_part_in_r²SCAN_eV": 0.21, "final-state_part_in_r²SCAN_eV": -1.51}], "in_r²SCAN": {"bader_charge_without_and_with_the_hole_e": [2.04, 1.36], "species'_gain_of_bader_electrons_with_the_hole": 0.4, "correction_for_the_hole's_images_already_included_eV": 2.69}}, {"line": "Cl 2p3/2", "atom": "Cl4", "which_is": "Cl in Cl5Si2, bonded to Si", "atoms_like_it_with_itself": 5, "bond_lengths_ang": {"Si": [2.03]}, "height_over_the_clean_face's_outermost_heavy_atom_ang": 3.9, "binding_energy_eV": {"r²SCAN": 205.19, "HSE06": 205.16, "PBEsol": 205.09}, "shifts": [{"from": "free Si2Cl6's Cl bonded to Si", "eV": {"r²SCAN": -1.27, "HSE06": -1.3, "PBEsol": -1.33}, "initial-state_part_in_r²SCAN_eV": 0.06, "final-state_part_in_r²SCAN_eV": -1.33}], "in_r²SCAN": {"bader_charge_without_and_with_the_hole_e": [-0.73, 0.01], "species'_gain_of_bader_electrons_with_the_hole": 0.29, "range_of_the_like_atoms'_initial-state_shifts_from_this_one_eV": [-0.02, 0.45], "correction_for_the_hole's_images_already_included_eV": 2.82}}, {"line": "Ga 2p3/2", "atom": "Ga5", "which_is": "surface Ga bonded to 3 As, and to Cl of the species", "atoms_like_it_with_itself": 1, "bond_lengths_ang": {"As": [2.43, 2.44, 2.55], "species Cl": [2.2]}, "height_over_the_clean_face's_outermost_heavy_atom_ang": -0.3, "binding_energy_eV": {"r²SCAN": 1121.98, "HSE06": 1122.0, "PBEsol": 1121.79}, "shifts": [{"from": "the substrate's own line", "eV": {"r²SCAN": 0.16, "HSE06": 0.17, "PBEsol": 0.14}, "initial-state_part_in_r²SCAN_eV": -0.19, "final-state_part_in_r²SCAN_eV": 0.35}], "in_r²SCAN": {"bader_charge_without_and_with_the_hole_e": [0.94, 0.94], "correction_for_the_hole's_images_already_included_eV": 2.24}}, {"line": "As 3d5/2", "atom": "As6", "which_is": "surface As bonded to 3 Ga, and to Si of the species", "atoms_like_it_with_itself": 1, "bond_lengths_ang": {"Ga": [2.46, 2.46, 2.55], "species Si": [2.32]}, "height_over_the_clean_face's_outermost_heavy_atom_ang": -0.4, "binding_energy_eV": {"r²SCAN": 46.19, "HSE06": 46.26, "PBEsol": 46.21}, "shifts": [{"from": "the substrate's own line", "eV": {"r²SCAN": 0.5, "HSE06": 0.53, "PBEsol": 0.45}, "initial-state_part_in_r²SCAN_eV": 0.26, "final-state_part_in_r²SCAN_eV": 0.24}], "in_r²SCAN": {"bader_charge_without_and_with_the_hole_e": [-0.84, -0.94], "correction_for_the_hole's_images_already_included_eV": 2.29}}], "agreement_of_the_functionals": {"shifts_whose_sign_they_agree_on": 6, "shifts_whose_sign_they_disagree_on": 0, "their_mean_span": "0.06 eV, or 4% of the shifts' mean size"}, "clean_face's_top_atoms'_binding_energies_in_r²SCAN_eV": ["As bonded to 3 Ga, 0.0 Å deep: 45.49", "Ga bonded to 3 As, 0.7 Å deep: 1122.11"], "structure": {"about": "In Å, with z along the outward normal. The atoms with lines are numbered, and the rest of the species and the slab's nearest atoms follow.", "cell_ang": [[11.98, 0.0, 0.0], [0.0, 11.295, 0.0], [0.0, 0.0, 23.0]], "atoms": ["Si1 0.00 0.00 0.00", "Cl2 2.24 -3.41 -0.06", "Si3 -1.01 -1.64 1.38", "Cl4 -2.73 -0.96 2.22", "Ga5 2.53 -2.26 -1.92", "As6 0.34 -0.97 -2.08", "Cl 0.23 -2.29 2.85", "Cl -1.50 -3.30 0.21", "Cl -1.28 1.63 0.01", "Cl 1.75 0.62 0.86", "As 4.34 -0.68 -1.63", "As 2.34 -3.72 -3.87", "Ga 0.33 0.61 -3.96", "Ga -1.85 -2.07 -2.27", "Ga -1.64 3.71 -2.29"]}, "run_times": ["the ground state of a slab in VASP, in PBEsol and then r²SCAN, with its answer to a field (68 atoms): 887 s on 16 vCPUs (AMD EPYC).", "the ground state of a slab in VASP, in PBEsol and then r²SCAN and then HSE06 (68 atoms): 1,937 s on 16 vCPUs (AMD EPYC).", "a core hole of a slab in VASP, in PBEsol and then r²SCAN, 6 runs (68 atoms): 336 to 764 s each on 16 vCPUs (AMD EPYC, Intel Xeon).", "a core hole of a slab in VASP, in PBEsol and then r²SCAN and then HSE06, 6 runs (68 atoms): 828 to 1,486 s each on 16 vCPUs (AMD EPYC, Intel Xeon)."]}